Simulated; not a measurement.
{"formula": "Sc4Mg3Ag", "space_group": "P4/mmm", "property": "plasma frequency and Fermi velocity", "method": {"name": "r²SCAN", "program": "The DFT code and BoltzTraP2 26.3.1", "known_error": "In our tests on 28 metals, its plasma frequencies missed the measured ones by 13% in the median and were mostly too high, most of all in the magnets Fe and FeSn, at 1.7 and 2.6 times the measured."}, "notes": ["BoltzTraP2 interpolated the bands from 304 irreducible k-points. The sums over the Fermi surface are at 300 K, without spin–orbit coupling. The plasma frequency is Drude's, unscreened. All electrons are taken to have one mean free path λ, which isn't calculated. Correlations that make electrons heavier are left out.", "These are the figures of the magnetic order that is given, and can change much with that order."], "caution": "The crystal's structure or ground state is in some doubt; see the notes after the results.", "values": {"plasma_frequency_eV": 3.61, "rms_fermi_velocity_1e5_m_per_s": 4.01, "resistivity_times_mean_free_path_1e-16_ohm_m2": 16.3, "lowest_plasma_frequency_eV": 3.4, "highest_plasma_frequency_eV": 3.71, "resistivity_times_mean_free_path_along_best_axis_1e-16_ohm_m2": 15.2, "resistivity_times_mean_free_path_along_worst_axis_1e-16_ohm_m2": 19.1}, "structure": {"cell": {"a": 3.531, "c": 14.33}, "sites": [["Sc", "2g", 0, 0, 0.1301], ["Sc", "2g", 0, 0, 0.3866], ["Mg", "1c", 0.5, 0.5, 0], ["Mg", "2h", 0.5, 0.5, 0.2562], ["Ag", "1d", 0.5, 0.5, 0.5]], "relaxed_in": "r²SCAN", "starting_structure": "a calculated one from the Alexandria database"}, "ground_state": {"method": "r²SCAN", "program": "dft", "energy_above_hull_meV_per_atom": 5, "magnetic_order": "antiferromagnetic", "kind_of_order_is_decided_in_this_method": false}, "notes_on_the_results": {"notes": ["The plasma frequency is 3.71 eV in the ab plane and 3.40 along c, with a root mean square of 3.61. On their own k-mesh, these sums have 0.69 states per eV and atom at the Fermi level.", "The resistivity times λ is 15.2 × 10⁻¹⁶ Ω m² in the ab plane and 19.1 along c, with a harmonic mean of 16.3.", "The remaining notes are on the crystal's structure and ground state.", "The magnetic order is undecided, since the lowest states are too close to rank with confidence. DFT often gives a metal weak moments that the real one lacks, so this one's may not be real."]}, "run_times": {"this_property": ["r²SCAN single point with band energies, 5 runs (8 atoms, 484 k-points, spin-polarised): from 27 s (bands at 56 k-points) to 49 s (bands at 320 k-points) on 16 vCPUs (AMD EPYC), summing to 3.0 min.", "BoltzTraP2, band interpolation and Boltzmann transport, 3 runs (8 atoms, 18 bands): from 7 s (56 irreducible k-points) to 8 s (128 irreducible k-points) on 4 vCPUs (Intel Xeon), summing to 22 s.", "Together these used 50 vCPU-minutes."]}}